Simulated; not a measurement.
{"formula": "Sr3In2Ga9", "space_group": "Immm", "property": "plasma frequency and Fermi velocity", "method": {"name": "r²SCAN", "program": "The DFT code and BoltzTraP2 26.3.1", "known_error": "In our tests on 28 metals, its plasma frequencies missed the measured ones by 13% in the median and were mostly too high, most of all in the magnets Fe and FeSn, at 1.7 and 2.6 times the measured."}, "notes": ["BoltzTraP2 interpolated the bands from 2022 irreducible k-points. The sums over the Fermi surface are at 300 K, without spin–orbit coupling. The plasma frequency is Drude's, unscreened. All electrons are taken to have one mean free path λ, which isn't calculated. Correlations that make electrons heavier are left out."], "structure": {"cell": {"a": 4.407, "b": 10.411, "c": 13.757}, "sites": [["Sr", "2a", 0, 0, 0], ["Sr", "4i", 0, 0, 0.3175], ["In", "4h", 0, 0.216, 0.5], ["Ga", "2d", 0.5, 0, 0.5], ["Ga", "8l", 0, 0.2641, 0.158], ["Ga", "8l", 0, 0.3755, 0.3333]], "relaxed_in": "r²SCAN", "starting_structure": "a calculated one from the Alexandria database"}, "values": {"plasma_frequency_eV": 4.65, "rms_fermi_velocity_1e5_m_per_s": 7.5, "resistivity_times_mean_free_path_1e-16_ohm_m2": 18.2, "lowest_plasma_frequency_eV": 4.23, "highest_plasma_frequency_eV": 4.99, "resistivity_times_mean_free_path_along_best_axis_1e-16_ohm_m2": 16.9, "resistivity_times_mean_free_path_along_worst_axis_1e-16_ohm_m2": 21.4}, "ground_state": {"method": "r²SCAN", "program": "dft", "energy_above_hull_meV_per_atom": 84, "magnetic_order": "none"}, "notes_on_the_results": {"notes": ["The plasma frequency is 4.99 eV along c, 4.69 along a and 4.23 along b, with a root mean square of 4.65. On their own k-mesh, these sums have 0.33 states per eV and atom at the Fermi level.", "The resistivity times λ is 16.9 × 10⁻¹⁶ Ω m² along c, 17.1 along a and 21.4 along b, with a harmonic mean of 18.2."]}, "run_times": {"this_property": ["r²SCAN single point with band energies, 9 runs (14 atoms, 135 k-points): from 10 s (bands at 54 k-points) to 92 s (bands at 2,022 k-points) on 16 vCPUs, summing to 5.8 min.", "BoltzTraP2, band interpolation and Boltzmann transport, 5 runs (14 atoms): from 5 s (6 bands, 54 irreducible k-points) to 24 s (7 bands, 2,022 irreducible k-points) on 4 vCPUs (AMD EPYC), summing to 51 s.", "Together these used 95 vCPU-minutes."]}}